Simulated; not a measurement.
{"formula": "AgPtF6", "space_group": "P-1", "property": "infrared spectrum", "method": {"name": "r²SCAN, from the harmonic vibrations at Γ and the Born charges, with those charges from Berry phases, and with the electronic permittivity in HSE06", "program": "dft", "known_error": "In our tests of r²SCAN on 200 measured infrared and Raman lines of 41 crystals, half of the frequencies were within 1.6% and nine in ten within 7%, soft ones worst, but no intensity was compared with a measurement; none of those tests was on a magnet."}, "notes": ["In our tests HSE06's electronic permittivity was 5% below the measured one in MnO, and 7 to 25% below PBEsol+U's in four oxides.", "By symmetry, the optical modes are 21Ag, seen in Raman spectra alone; and 24Au, seen in infrared spectra alone.", "Only a few kinds of bond are examined in naming a mode's motion, so it may also stretch others.", "The lines are at their harmonic, transverse frequencies. Stability away from Γ wasn't calculated. Intensities are areas, averaged over directions and for a mole of the formula as it's written. A relative one has the largest as 100, and is null where symmetry forbids the line. Only the main shares of the kinetic energy are given.", "The remaining notes are on the crystal's structure and ground state.", "The ground state's two gaps alone don't show whether spin–orbit coupling has inverted the bands.", "r²SCAN can choose the wrong magnetic order, or give one to a crystal that really has none."], "caution": "Some of these results are doubtful; see the notes after them.", "values": {"infrared_active_lines": 24, "strongest_line_cm-1": 563, "its_intensity_km_per_mol": 461, "total_intensity_km_per_mol": 1779, "highest_polar_longitudinal_frequency_cm-1": 643, "lines": [{"frequency_cm-1": 36, "symmetry": "Ag", "relative_intensity": null, "raman_active": true, "kinetic_energy": "Pt 63%, F 37%"}, {"frequency_cm-1": 62, "symmetry": "Ag", "relative_intensity": null, "raman_active": true, "kinetic_energy": "Pt 64%, F 36%"}, {"frequency_cm-1": 69, "symmetry": "Au", "relative_intensity": 0, "raman_active": false, "kinetic_energy": "F 51%, Ag 48%"}, {"frequency_cm-1": 75, "symmetry": "Au", "relative_intensity": 0, "raman_active": false, "kinetic_energy": "Ag 53%, F 47%"}, {"frequency_cm-1": 94, "symmetry": "Ag", "relative_intensity": null, "raman_active": true, "kinetic_energy": "Pt 60%, F 40%"}, {"frequency_cm-1": 95, "symmetry": "Au", "relative_intensity": 3, "raman_active": false, "kinetic_energy": "Ag 64%, F 34%"}, {"frequency_cm-1": 108, "symmetry": "Ag", "relative_intensity": null, "raman_active": true, "kinetic_energy": "F 97%"}, {"frequency_cm-1": 112, "symmetry": "Ag", "relative_intensity": null, "raman_active": true, "kinetic_energy": "F 96%"}, {"frequency_cm-1": 113, "symmetry": "Au", "relative_intensity": 7, "raman_active": false, "kinetic_energy": "Ag 55%, F 34%"}, {"frequency_cm-1": 117, "symmetry": "Au", "relative_intensity": 2, "raman_active": false, "kinetic_energy": "F 49%, Ag 47%"}, {"frequency_cm-1": 141, "symmetry": "Au", "relative_intensity": 8, "raman_active": false, "kinetic_energy": "Ag 51%, F 43%"}, {"frequency_cm-1": 147, "symmetry": "Au", "relative_intensity": 12, "raman_active": false, "kinetic_energy": "Ag 55%, F 33%"}, {"frequency_cm-1": 151, "symmetry": "Au", "relative_intensity": 18, "raman_active": false, "kinetic_energy": "Ag 57%, F 33%"}, {"frequency_cm-1": 171, "symmetry": "Ag", "relative_intensity": null, "raman_active": true, "kinetic_energy": "F 100%"}, {"frequency_cm-1": 176, "symmetry": "Au", "relative_intensity": 0, "raman_active": false, "kinetic_energy": "F 89%"}, {"frequency_cm-1": 214, "symmetry": "Au", "relative_intensity": 0, "raman_active": false, "kinetic_energy": "F 92%"}, {"frequency_cm-1": 216, "symmetry": "Au", "relative_intensity": 0, "raman_active": false, "kinetic_energy": "F 91%"}, {"frequency_cm-1": 216, "symmetry": "Ag", "relative_intensity": null, "raman_active": true, "kinetic_energy": "F 99%"}, {"frequency_cm-1": 222, "symmetry": "Ag", "relative_intensity": null, "raman_active": true, "kinetic_energy": "F 96%"}, {"frequency_cm-1": 229, "symmetry": "Ag", "relative_intensity": null, "raman_active": true, "kinetic_energy": "F 94%"}, {"frequency_cm-1": 231, "symmetry": "Ag", "relative_intensity": null, "raman_active": true, "kinetic_energy": "F 96%"}, {"frequency_cm-1": 236, "symmetry": "Ag", "relative_intensity": null, "raman_active": true, "kinetic_energy": "F 99%"}, {"frequency_cm-1": 240, "symmetry": "Au", "relative_intensity": 0, "raman_active": false, "kinetic_energy": "F 89%"}, {"frequency_cm-1": 243, "symmetry": "Au", "relative_intensity": 0, "raman_active": false, "kinetic_energy": "F 79%"}, {"frequency_cm-1": 250, "symmetry": "Au", "relative_intensity": 2, "raman_active": false, "kinetic_energy": "F 74%, Pt 18%"}, {"frequency_cm-1": 253, "symmetry": "Ag", "relative_intensity": null, "raman_active": true, "kinetic_energy": "F 83%, Pt 17%"}, {"frequency_cm-1": 288, "symmetry": "Au", "relative_intensity": 2, "raman_active": false, "kinetic_energy": "F 80%, Ag 18%"}, {"frequency_cm-1": 302, "symmetry": "Ag", "relative_intensity": null, "raman_active": true, "kinetic_energy": "F 92%"}, {"frequency_cm-1": 307, "symmetry": "Ag", "relative_intensity": null, "raman_active": true, "kinetic_energy": "F 99%"}, {"frequency_cm-1": 315, "symmetry": "Ag", "relative_intensity": null, "raman_active": true, "kinetic_energy": "F 92%"}, {"frequency_cm-1": 340, "symmetry": "Au", "relative_intensity": 3, "raman_active": false, "kinetic_energy": "F 88%"}, {"frequency_cm-1": 352, "symmetry": "Au", "relative_intensity": 5, "raman_active": false, "kinetic_energy": "F 83%"}, {"frequency_cm-1": 357, "symmetry": "Au", "relative_intensity": 2, "raman_active": false, "kinetic_energy": "F 81%"}, {"frequency_cm-1": 517, "symmetry": "Ag", "relative_intensity": null, "raman_active": true, "kinetic_energy": "F 91%", "motion": "stretches Pt–F"}, {"frequency_cm-1": 521, "symmetry": "Ag", "relative_intensity": null, "raman_active": true, "kinetic_energy": "F 86%", "motion": "stretches Pt–F"}, {"frequency_cm-1": 540, "symmetry": "Ag", "relative_intensity": null, "raman_active": true, "kinetic_energy": "F 89%", "motion": "stretches Pt–F"}, {"frequency_cm-1": 549, "symmetry": "Au", "relative_intensity": 21, "raman_active": false, "kinetic_energy": "F 92%", "motion": "stretches Pt–F"}, {"frequency_cm-1": 557, "symmetry": "Au", "relative_intensity": 39, "raman_active": false, "kinetic_energy": "F 91%", "motion": "stretches Pt–F"}, {"frequency_cm-1": 557, "symmetry": "Ag", "relative_intensity": null, "raman_active": true, "kinetic_energy": "F 99%", "motion": "stretches Pt–F"}, {"frequency_cm-1": 563, "symmetry": "Au", "relative_intensity": 100, "raman_active": false, "kinetic_energy": "F 84%, Pt 16%", "motion": "stretches Pt–F"}, {"frequency_cm-1": 576, "symmetry": "Au", "relative_intensity": 14, "raman_active": false, "kinetic_energy": "F 98%", "motion": "stretches Pt–F"}, {"frequency_cm-1": 589, "symmetry": "Au", "relative_intensity": 74, "raman_active": false, "kinetic_energy": "F 92%", "motion": "stretches Pt–F"}, {"frequency_cm-1": 595, "symmetry": "Ag", "relative_intensity": null, "raman_active": true, "kinetic_energy": "F 91%", "motion": "stretches Pt–F"}, {"frequency_cm-1": 597, "symmetry": "Au", "relative_intensity": 75, "raman_active": false, "kinetic_energy": "F 91%", "motion": "stretches Pt–F"}, {"frequency_cm-1": 613, "symmetry": "Ag", "relative_intensity": null, "raman_active": true, "kinetic_energy": "F 89%", "motion": "stretches Pt–F"}]}, "structure": {"cell": {"a": 5.009, "b": 5.062, "c": 10.194, "alpha": 77.09, "beta": 77.55, "gamma": 60.73}, "sites": [["Ag", "1a", 0, 0, 0], ["Ag", "1h", 0.5, 0.5, 0.5], ["Pt", "2i", 0.2013, 0.2867, 0.2497], ["F", "2i", 0.0796, 0.6653, 0.8677], ["F", "2i", 0.1356, 0.4332, 0.634], ["F", "2i", 0.1516, 0.9529, 0.3623], ["F", "2i", 0.2659, 0.6228, 0.1367], ["F", "2i", 0.4669, 0.9833, 0.8657], ["F", "2i", 0.49, 0.2275, 0.3667]], "relaxed_in": "r²SCAN", "starting_structure": "a calculated one from the Materials Cloud three-dimensional crystals database, as copied in the data set Massive Atomic Diversity"}, "ground_state": {"method": "r²SCAN", "program": "dft", "energy_above_hull_meV_per_atom": 0, "magnetic_order": "ferromagnetic"}, "notes_on_the_results": {"notes": ["The Born charges, as means over directions and each element's atoms, are 2.76 for Ag, 2.47 for Pt and −0.87 for F. A line's dipole needn't follow from the mean Born charges, since their principal values run from 1.96 to 3.29 for Ag and from −2.57 to −0.12 for F.", "Spin–orbit coupling may invert the bands, and these values, which leave it out, could then be far off.", "The remaining notes are on the crystal's structure and ground state.", "Without a U, the gap in r²SCAN of a compound with moments on an open d shell can be several times too narrow."]}, "run_times": {"this_property": ["r²SCAN finite-difference Γ-point phonons with their ground state (16 atoms, 192 k-points, spin-polarised): 25 min on 16 vCPUs (AMD EPYC).", "r²SCAN single point with Berry-phase polarisation, 49 runs (16 atoms, 256 k-points, spin-polarised): 2.3 to 4.9 min each on 16 vCPUs, summing to 2.4 h.", "HSE06 single point (16 atoms, 60 k-points, spin-polarised): 73 s on 16 vCPUs (AMD EPYC).", "HSE06 DFPT permittivity and Born charges with their ground state (16 atoms, 60 k-points, spin-polarised): 38 min on 32 vCPUs (AMD EPYC).", "Together these used 65 vCPU-hours."]}}